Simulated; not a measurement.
{"formula": "Sc4GaTe3", "space_group": "P2/c", "property": "electric field gradients and quadrupole couplings", "method": {"name": "r²SCAN", "program": "dft", "known_error": "In our tests on 74 crystals, 83 quadrupole couplings of various elements lay typically 10% from the measured ones, and within 25% four times in five, though small ones can be far off."}, "notes": ["The gradients are for atoms at rest. Vzz is the tensor's principal value of largest size. A coupling is the size of eQVzz/h, for the isotope's tabulated quadrupole moment Q (Stone, IAEA, INDC(NDS)-0833, 2021). A site's number counts its element's sites in the structure's order.", "Spin–orbit coupling is left out, which can move the gradients at and beside Te. In our tests it moved some heavy elements' by next to nothing, and Bi's in Bi₂Se₃ by over half."], "caution": "Some of these results are doubtful; see the notes after them.", "structure": {"cell": {"a": 7.154, "b": 8.25, "c": 7.089, "beta": 109.28}, "sites": [["Sc", "4g", 0.224, 0.1134, 0.0022], ["Sc", "4g", 0.231, 0.3491, 0.4777], ["Ga", "2e", 0, 0.1197, 0.25], ["Te", "2e", 0, 0.6211, 0.25], ["Te", "2f", 0.5, 0.38, 0.25], ["Te", "2f", 0.5, 0.8759, 0.25]], "relaxed_in": "r²SCAN", "starting_structure": "a calculated one from the Alexandria database"}, "values": {"sites": {"Sc1": {"Vzz_1e21_V_per_m2": 1.49, "asymmetry": 0.53, "isotope": "45Sc", "quadrupole_coupling_size_MHz": 7.94, "highest_NQR_line_MHz": 1.65}, "Sc2": {"Vzz_1e21_V_per_m2": -1.48, "asymmetry": 0.04, "isotope": "45Sc", "quadrupole_coupling_size_MHz": 7.86, "highest_NQR_line_MHz": 1.68}, "Ga": {"Vzz_1e21_V_per_m2": 0.81, "asymmetry": 0.35, "Vzz_axis": "towards a neighbouring Sc", "isotope": "69Ga", "quadrupole_coupling_size_MHz": 3.33, "highest_NQR_line_MHz": 1.7}, "Te1": {"Vzz_1e21_V_per_m2": -2.03, "asymmetry": 0.46}, "Te2": {"Vzz_1e21_V_per_m2": -5.77, "asymmetry": 0.08}, "Te3": {"Vzz_1e21_V_per_m2": 4.86, "asymmetry": 0.63}}}, "ground_state": {"method": "r²SCAN", "program": "dft", "energy_above_hull_meV_per_atom": 29, "magnetic_order": "none"}, "notes_on_the_results": {"notes": ["At Ga, a coarser mesh of k-points changes the gradient by 9%.", "By Löwdin's projections, Ga's p orbital along the axis of Vzz holds 0.98 electrons, and the two across it 1.00 each on average. These counts move charge from anions to cations, so they compare only between sites with like neighbours, and to about 0.03 electron. In our tests an imbalance of under 0.2 electron followed the gradient poorly.", "At Sc1, Sc2, Te1, Te2 and Te3, a coarser mesh of k-points may change the gradient by up to a quarter, or by 0.04 × 10²¹ V/m² where it is small."]}, "run_times": {"this_property": ["r²SCAN single point with electric field gradients, 2 runs (16 atoms): 18 s (210 k-points) and 37 s (480 k-points) on 16 vCPUs (AMD EPYC).", "r²SCAN single point (16 atoms, 210 k-points): 36 s on 16 vCPUs (AMD EPYC).", "Together these used 24 vCPU-minutes."]}}